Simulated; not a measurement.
{"title": "Cl₂ breaking the Ge–Si dimer bond of (*Ge)₂(*SiH)GeH, on Si₀.₅Ge₀.₅(100)-(2×1), with one H on each dimer atom", "sort": "cleavage of a dimer bond", "process": "chemical etching, by neutral molecules or atoms in a vacuum, with no ions, light or solvent", "equation": "(*Ge)₂(*SiH)GeH + Cl₂(g) → (*Ge)₂GeHCl + *SiHCl", "notation": "A star marks an atom that is bound to the rest of the solid, a dot a dangling bond, and (g) one molecule or atom in the gas.", "surface": "Si₀.₅Ge₀.₅(100)-(2×1), with one H on each dimer atom.", "molecules": ["Cl₂, chlorine"], "series": [{"series": "A molecule breaks one of a surface atom's bonds (the proton's relay: none; the surface: Si₀.₅Ge₀.₅(100)-(2×1), with one H on each dimer atom; the site: 1; the bond: to *SiH (a dimer bond); the atom's end groups: H; the atom's bonds to the solid: 3)", "what_changes": "the etchant", "here": "Cl₂"}, {"series": "A molecule breaks one of a surface atom's bonds (the etchant: Cl₂; the proton's relay: none; the surface: Si₀.₅Ge₀.₅(100)-(2×1), with one H on each dimer atom; the site: 1; the atom's end groups: H; the atom's bonds to the solid: 3; the kind of bond: one to the solid)", "what_changes": "the bond", "here": "to *SiH (a dimer bond)"}, {"series": "A molecule breaks one of a surface atom's bonds (the etchant: Cl₂; the proton's relay: none; the atom's end groups: H; the atom's bonds to the solid: 3; the kind of bond: one to the solid)", "what_changes": "the surface and its site, and where an atom has unlike bonds the one that breaks", "here": "Si₀.₅Ge₀.₅(100)-(2×1), with one H on each dimer atom; site 1; (*Ge)₂(*SiH)GeH; bond to *SiH (a dimer bond)"}], "method": {"slab": "The slab was cut from the bulk crystal, with 7 atomic layers and an H-capped back. The lowest 2 layers and their H are held. For this record DFT relaxed all but the 32 held atoms of the slab's 80 (Ge₂₈Si₂₈H₂₄), in a periodic cell of 11.07 by 11.07 Å at 90° (1.22 nm²) that is 27.5 Å high.", "dft": "Plane-wave PAW DFT, with a cutoff of 510 eV (around which the plane waves fade out), a 2×2 mesh of k-points shifted from Γ by 0.5 and 0.5 of a step, Gaussian smearing of 0.01 eV and a dipole correction. Each gas is one molecule in a box, at the same cutoff. Structures were converged on r²SCAN+rVV10's own forces, to 0.03 eV/Å unless a doubt says otherwise, by our optimiser, in which a learned potential only chooses the next point. Each energy is then a single point with a search for lower electronic states, magnetic ones included. The values in HSE06-D3(BJ), rev-vdW-DF2 and RPBE are such single points on r²SCAN+rVV10's structures, and not those methods' own minima or saddles. RPBE has no dispersion term, so can put a state that dispersion binds, as it does a large adsorbed molecule, far too high.", "search": "Paths were searched with the potential PET-MAD (PET-MAD-S 1.6, learned from r²SCAN without spin), with D3(BJ) added. From 1 choice of reacting atoms it relaxed 104 poses with the bonds half made, tried to climb from 10 of them to saddles, and drove the bonds from 10 other starts, and found 16 paths, repeats included. 3 of the lowest paths were then tried in DFT. The record gives one that runs downhill from the gas if there is one, and otherwise the lowest, preferring those without side reactions. Each saddle has a negative curvature in DFT, and was followed down on both sides. A lower path, or another reaction altogether, may exist. Any barrier between the gas and the path's start wasn't searched for in DFT. Beside those counts, a second search from 26 new starts, with another learned potential, offered DFT no further path. Paths that begin after some other reaction were refused. That was so for 1 of the first search's tries, so another reaction may come first. The lowest product was also sought by a second search, from new starts. DFT also relaxed an adsorbed form that an earlier search had met on this surface, for this step or another. That gave the adsorbed complex.", "clusters": "A value “on a cluster” is the slab's in HSE06-D3(BJ), plus the named method's less HSE06-D3(BJ)'s on H14Cl2Ge5Si4, which is cut from each structure around the reacting atoms, with H on its 12 cut bonds. A gas is its own cluster. Those runs are the DFT code's, all-electron and scalar-relativistic, with the functionals in x2c-TZVPPall with added diffuse functions, and with no counterpoise correction. Whatever the cluster leaves out, such as most of a molecule's binding by dispersion, stays the hybrid's. As a test of the cut, the change from r²SCAN+rVV10 to HSE06-D3(BJ) in the barrier differs by 0.05 eV between cluster and slab, or 16% of that value. The lowest product has a cluster of its own, around its reacting atoms and any other changed bonds, which is cut from the surface before the step too. No test of that cut is given.", "zero_point_terms": "They are harmonic, from the vibrations of 10 atoms at and around the reacting bonds, with all the others held.", "warnings": "The optimiser's points go through the program's interface for dynamics, which can warn of a trajectory's energy whenever the search jumps to an unrelated structure. A real change of electronic state at a given structure shows against its single point, and is then listed as a doubt."}, "known_errors": ["Where 17 saddles from the same search were set against experiments, mostly for small molecules on silicon and metals, r²SCAN+rVV10's energy from the gas was off by 0.38 eV on average (70% of their mean size), and too low in 16. Against seven measured activation energies of eliminations from silanes, halodisilanes and germanes in the gas, r²SCAN+rVV10 with zero-point terms was off by 0.18 eV on average (8%), and missed our mark on the changes between like reactions (0.28 eV off, or about 100% of their mean size). On those molecules ωB97M-V (7%) and CCSD(T) (5%) met our marks. The highest step of one atom's removal didn't predict the measured activation energies of eight whole etches of Si and SiO₂, and missed our mark. Three of those, all by halogens or their atoms, had a stage for which no path to a stable product was found, and the other five were off by 0.8 eV on average (about 80%).", "In a random 44 steps with a whole barrier, a harder search from another seed moved that by a mean 0.04 eV (3%), and lowered no highest saddle by over 0.05 eV, but in two it found only a barrier 0.3 or 0.5 eV (5 or 48%) higher. Of eight with a partial or stray path, it lowered one by 1.05 eV (75% of those barriers' mean). Of 11 with no barrier, it gave a saddle in one. ", "Energies are electronic ones, extrapolated to no smearing, with no zero-point, thermal or entropy terms and no spin–orbit coupling. They hold for this slab and coverage, and the slab's size wasn't varied for this case."], "doubts": ["In this step both of the molecule's halves form new bonds. A step in which one atom is taken and the rest escapes as a radical wasn't searched, and may be easier.", "The alloy is one random arrangement, with each layer half Ge and every dimer Si–Ge, whereas Ge gathers at a real face."], "reacting_bonds": {"mechanism_searched": "The reacting Ge atom gains Cl, and the Si atom from which it parts gains Cl.", "site_and_mechanism": "directly", "bonds_to_form": ["Ge52–Cl81", "Si49–Cl82"], "bonds_to_break": ["Cl81–Cl82", "Ge52–Si49"]}, "outcome": "One saddle was found on the path.", "values": [{"quantity": "barrier", "definition": "The energy of the saddle less that of the adsorbed complex. The path itself starts 0.05 eV above the latter, and no barrier between those two was calculated.", "eV": {"r²SCAN+rVV10": 0.34, "HSE06-D3(BJ)": 0.54, "rev-vdW-DF2": 0.26, "RPBE": 0.36, "ωB97M-V on a cluster": 0.77}, "agreement": "The slab's 3 methods with dispersion span 0.28 eV, or 82% of r²SCAN+rVV10's value.", "zero_point_term_to_add_eV": {"r²SCAN+rVV10": 0.01}}, {"quantity": "saddle's energy from the gas", "definition": "The energy of the saddle less that of the reactants apart. It's negative where the saddle lies below the gas's level.", "eV": {"r²SCAN+rVV10": 0.03, "HSE06-D3(BJ)": 0.23, "rev-vdW-DF2": -0.08, "RPBE": 0.43, "ωB97M-V on a cluster": 0.62}, "agreement": "The slab's 3 methods with dispersion disagree on the sign, and span 0.31 eV.", "zero_point_term_to_add_eV": {"r²SCAN+rVV10": 0.0}}, {"quantity": "reverse barrier", "definition": "The energy of the saddle less that of the path's end.", "eV": {"r²SCAN+rVV10": 3.31, "HSE06-D3(BJ)": 3.51, "rev-vdW-DF2": 2.95, "RPBE": 2.84, "ωB97M-V on a cluster": 3.98}, "agreement": "The slab's 3 methods with dispersion span 0.56 eV, or 17% of r²SCAN+rVV10's value.", "zero_point_term_to_add_eV": {"r²SCAN+rVV10": -0.05}}, {"quantity": "largest rise", "definition": "Each method's own largest rise from one state to a later one, between the reactants and the products, among the states that it calculated. In r²SCAN+rVV10 it's from the adsorbed complex to the saddle.", "eV": {"r²SCAN+rVV10": 0.34, "HSE06-D3(BJ)": 0.54, "rev-vdW-DF2": 0.26, "RPBE": 0.43, "ωB97M-V on a cluster": 0.77}, "agreement": "The slab's 3 methods with dispersion span 0.28 eV, or 82% of r²SCAN+rVV10's value.", "zero_point_term_to_add_eV": {"r²SCAN+rVV10": 0.01}}, {"quantity": "adsorption energy", "definition": "The energy of the adsorbed complex less that of the reactants apart. It's negative where the gas binds, before it reacts. Only places near the reacting sites were searched.", "eV": {"r²SCAN+rVV10": -0.3, "HSE06-D3(BJ)": -0.3, "rev-vdW-DF2": -0.33, "RPBE": 0.07, "ωB97M-V on a cluster": -0.15}, "agreement": "The slab's 3 methods with dispersion agree on the sign, and span 0.03 eV, or 10% of r²SCAN+rVV10's value. RPBE, without dispersion, has the opposite sign to r²SCAN+rVV10.", "zero_point_term_to_add_eV": {"r²SCAN+rVV10": 0.0}}, {"quantity": "reaction energy", "definition": "The energy of the path's end less that of the reactants apart. It's negative where the step releases energy. The product is the minimum in which this path ends, and may not be the lowest.", "eV": {"r²SCAN+rVV10": -3.28, "HSE06-D3(BJ)": -3.27, "rev-vdW-DF2": -3.03, "RPBE": -2.41, "ωB97M-V on a cluster": -3.36}, "agreement": "The slab's 3 methods with dispersion agree on the sign, and span 0.25 eV, or 8% of r²SCAN+rVV10's value. RPBE, without dispersion, has the same sign as r²SCAN+rVV10.", "zero_point_term_to_add_eV": {"r²SCAN+rVV10": 0.05}}, {"quantity": "reaction energy to the lowest product found", "definition": "The same equation's energy, to the lowest product found, which was built from another form of it by exchanging the places of unlike groups on one or two atoms, and relaxed by DFT. No path to that product was calculated. This case's series take this value. Its route or site: directly. In it Si49 is bonded to H73, Cl82, Si42 and Ge41; Ge52 is bonded to H76, Cl81, Ge44 and Ge45; Cl81 is bonded to Ge52; Cl82 is bonded to Si49.", "eV": {"r²SCAN+rVV10": -3.45, "HSE06-D3(BJ)": -3.46, "rev-vdW-DF2": -3.2, "RPBE": -2.61, "ωB97M-V on a cluster": -3.52}, "agreement": "The slab's 3 methods with dispersion agree on the sign, and span 0.26 eV, or 8% of r²SCAN+rVV10's value. RPBE, without dispersion, has the same sign as r²SCAN+rVV10."}], "rate_constants": {"about": "log₁₀ of rates in s⁻¹ over one saddle at one site, by harmonic transition-state theory. Each takes its method's energies, and r²SCAN+rVV10's quantum vibrations of the atoms that the zero-point terms cover, with those under 50 cm⁻¹ raised to that. The spread is that of the methods with dispersion. It isn't the whole error, since tunnelling, other paths, anharmonic motion and the other atoms' entropy are left out. None is given where a barrier is too low for the theory, or from a molecule that the method binds by under 3kT. They haven't been checked against measurements, and aren't rates of growth or etching.", "tables": [{"of": "From the gas over the saddle. It's for a free site and an ideal gas at 1 Torr, and holds while adsorbed molecules mostly desorb again. None is given where they would mostly fill the site.", "rates": [{"celsius": 25, "log10_per_second": {"r²SCAN+rVV10": 1.6, "HSE06-D3(BJ)": -1.8, "rev-vdW-DF2": 3.5, "RPBE": -5.1, "ωB97M-V on a cluster": -8.3}, "spread_in_decades": 11.8}, {"celsius": 250, "log10_per_second": {"r²SCAN+rVV10": 2.2, "HSE06-D3(BJ)": 0.3, "rev-vdW-DF2": 3.3, "RPBE": -1.6, "ωB97M-V on a cluster": -3.5}, "spread_in_decades": 6.8}, {"celsius": 600, "log10_per_second": {"r²SCAN+rVV10": 2.7, "HSE06-D3(BJ)": 1.5, "rev-vdW-DF2": 3.3, "RPBE": 0.4, "ωB97M-V on a cluster": -0.7}, "spread_in_decades": 4.0}]}, {"of": "From the adsorbed complex over the saddle. The molecule can desorb instead, so this doesn't rank gases by how readily they react.", "rates": [{"celsius": 25, "log10_per_second": {"r²SCAN+rVV10": 6.5, "HSE06-D3(BJ)": 3.2, "rev-vdW-DF2": 7.9, "RPBE": null, "ωB97M-V on a cluster": -0.8}, "spread_in_decades": 8.7}, {"celsius": 250, "log10_per_second": {"r²SCAN+rVV10": 9.1, "HSE06-D3(BJ)": 7.2, "rev-vdW-DF2": 9.9, "RPBE": null, "ωB97M-V on a cluster": 4.9}, "spread_in_decades": 5.0}, {"celsius": 600, "log10_per_second": {"r²SCAN+rVV10": 10.5, "HSE06-D3(BJ)": 9.3, "rev-vdW-DF2": 10.9, "RPBE": null, "ωB97M-V on a cluster": null}}]}, {"of": "Backwards from the path's end over the saddle.", "rates": [{"celsius": 25, "log10_per_second": {"r²SCAN+rVV10": -42.6, "HSE06-D3(BJ)": -45.9, "rev-vdW-DF2": -36.5, "RPBE": -34.6, "ωB97M-V on a cluster": -53.8}, "spread_in_decades": 17.3}, {"celsius": 250, "log10_per_second": {"r²SCAN+rVV10": -18.6, "HSE06-D3(BJ)": -20.5, "rev-vdW-DF2": -15.2, "RPBE": -14.1, "ωB97M-V on a cluster": -25.1}, "spread_in_decades": 9.9}, {"celsius": 600, "log10_per_second": {"r²SCAN+rVV10": -5.9, "HSE06-D3(BJ)": -7.1, "rev-vdW-DF2": -3.9, "RPBE": -3.2, "ωB97M-V on a cluster": -9.8}, "spread_in_decades": 5.9}]}]}, "states": {"about": "All of these are r²SCAN+rVV10's, unless a key names another method. An atom's number is its place in the cell, and a bonded neighbour is any atom within about 1.3 times the sum of the covalent radii, which at a saddle can be a mere contact. Energies count from the surface before the step, with any arriving gas far away. An imaginary wavenumber is from DFT's curvature along a direction that the optimiser's model gave, so its size is a lower limit. Stiff vibrations are the harmonic ones above 1300 cm⁻¹, of the atoms around the reacting bonds alone. Bader's charges are left out where their basins were doubtful, and on a slab with covalent bonds between like atoms, where their signs can mislead. Löwdin's are on another scale, and are too positive by the electrons that their orbitals miss, as their mean shows. A slab's gap and edges are those of the whole thin slab at its k-points, surface states and underside included, so they aren't the material's own. Those points omit Γ, so they can overstate even the slab's gap, and serve only to compare states. Where a molecule has no bound empty level, its LUMO is a state of its box. The dipole is the whole cell's, and is positive where its positive end is on top.", "in_order": [{"state": "the surface before the step", "is": "a minimum", "lengths_Å": {"Ge52–Si49": 2.45}, "stiff_vibrations_per_cm": [2054, 2159], "bonded_neighbours_Å": {"Si49": "H73 1.49, Si42 2.36, Ge41 2.40, Ge52 2.45", "Ge52": "H76 1.54, Ge44 2.44, Ge45 2.45, Si49 2.45"}, "loewdin_charges_e": {"Si49": 0.2, "Ge52": 0.08, "mean of all atoms": 0.03}, "gap_eV": {"r²SCAN+rVV10": 1.68, "HSE06-D3(BJ)": 2.07}, "band_edges_from_the_vacuum_eV": {"r²SCAN+rVV10": {"highest_filled": -5.06, "lowest_empty": -3.38}, "HSE06-D3(BJ)": {"highest_filled": -5.27, "lowest_empty": -3.2}}, "dipole_e_Å": 0.01}, {"state": "the arriving gas", "is": "a molecule of Cl₂", "lengths_Å": {"Cl81–Cl82": 1.99}, "bonded_neighbours_Å": {"Cl81": "Cl82 1.99", "Cl82": "Cl81 1.99"}, "loewdin_charges_e": {"Cl81": 0.05, "Cl82": 0.05, "mean of all atoms": 0.05}, "homo_lumo_gap_eV": {"r²SCAN+rVV10": 3.47, "HSE06-D3(BJ)": 4.75}}, {"state": "the adsorbed complex", "is": "a minimum off the path, the lowest that was found with the gas whole, which may lie at another site", "energy_eV": -0.3, "lengths_Å": {"Cl81–Cl82": 2.06, "Cl82–H76": 2.04, "Cl82–Ge52": 3.24}, "stiff_vibrations_per_cm": [1827, 2166], "bonded_neighbours_Å": {"Ge52": "H76 1.57, Ge44 2.44, Ge45 2.44, Si49 2.45", "H76": "Ge52 1.57", "Cl81": "Cl82 2.06", "Cl82": "Cl81 2.06"}, "loewdin_charges_e": {"Ge52": 0.11, "H76": -0.02, "Cl81": -0.05, "Cl82": 0.02, "mean of all atoms": 0.03}, "gap_eV": {"r²SCAN+rVV10": 1.14, "HSE06-D3(BJ)": 1.73}, "dipole_e_Å": -0.19}, {"state": "the path's start", "is": "a minimum", "energy_eV": -0.25, "lengths_Å": {"Ge52–Cl81": 3.24, "Si49–Cl82": 5.22, "Cl81–Cl82": 2.04, "Ge52–Si49": 2.45}}, {"state": "the saddle", "is": "a saddle", "energy_eV": 0.03, "lengths_Å": {"Ge52–Cl81": 2.73, "Si49–Cl82": 4.67, "Cl81–Cl82": 2.26, "Ge52–Si49": 2.71}, "angles_deg": {"Cl82–Cl81–Ge52": 150, "Si49–Ge52–Cl81": 57, "Cl81–Cl82–Si49": 17, "Ge52–Si49–Cl82": 76}, "imaginary_wavenumber_per_cm": 120, "stiff_vibrations_per_cm": [2070, 2177], "bonded_neighbours_Å": {"Si49": "H73 1.49, Si42 2.37, Ge41 2.43, Cl81 2.59", "Ge52": "H76 1.53, Ge45 2.46, Ge44 2.47, Cl81 2.73", "Cl81": "Cl82 2.26, Si49 2.59, Ge52 2.73", "Cl82": "Cl81 2.26"}, "loewdin_charges_e": {"Si49": 0.27, "Ge52": 0.17, "Cl81": -0.02, "Cl82": -0.23, "mean of all atoms": 0.03}, "gap_eV": {"r²SCAN+rVV10": 0.87, "HSE06-D3(BJ)": 1.27}, "dipole_e_Å": -0.55}, {"state": "the path's end", "is": "a minimum", "energy_eV": -3.28, "lengths_Å": {"Ge52–Cl81": 2.18, "Si49–Cl82": 2.06, "Cl81–Cl82": 3.25, "Ge52–Si49": 4.68}, "stiff_vibrations_per_cm": [2048, 2153], "bonded_neighbours_Å": {"Si49": "H73 1.49, Cl82 2.06, Si42 2.36, Ge41 2.40", "Ge52": "H76 1.54, Cl81 2.18, Ge44 2.42, Ge45 2.43", "Cl81": "Ge52 2.18", "Cl82": "Si49 2.06"}, "loewdin_charges_e": {"Si49": 0.51, "Ge52": 0.39, "Cl81": -0.26, "Cl82": -0.22, "mean of all atoms": 0.03}, "gap_eV": {"r²SCAN+rVV10": 1.72, "HSE06-D3(BJ)": 2.12}, "dipole_e_Å": -0.25}]}, "structures": {"about": "Positions in Å of the reacting groups and the atoms that hold them, with the vacuum along +z. The minima and saddles are r²SCAN+rVV10's. The slab is periodic in its plane, so two bonded atoms may be printed a cell apart.", "the path's start": "Ge41 4.22 4.08 13.94; Si42 6.99 6.84 13.85; Ge44 6.81 1.42 13.92; Ge45 9.64 4.24 13.87; Si49 6.04 5.08 15.11; Ge52 7.75 3.33 15.13; H73 5.69 5.48 16.50; H76 8.13 2.95 16.60; Cl81 8.55 4.72 17.94; Cl82 9.10 6.24 19.19", "the saddle": "Ge41 4.27 4.04 13.91; Si42 7.00 6.85 13.88; Ge44 6.77 1.43 13.87; Ge45 9.64 4.25 13.88; Si49 5.99 5.17 15.21; Ge52 7.85 3.20 15.20; H73 5.18 5.70 16.34; H76 8.34 2.49 16.47; Cl81 7.76 5.16 17.09; Cl82 8.72 6.23 18.84", "the path's end": "Ge41 4.18 4.08 14.00; Si42 6.97 6.90 13.88; Ge44 6.84 1.35 13.91; Ge45 9.70 4.22 13.84; Si49 5.19 5.95 15.10; Ge52 8.47 2.62 15.18; H73 4.13 6.96 14.81; H76 9.44 1.67 15.91; Cl81 7.47 3.71 16.78; Cl82 5.24 6.04 17.16"}, "run_times": ["search for the step's paths with the learned potential PET-MAD and D3(BJ) (82 atoms): 1,389 s on 16 vCPUs (AMD EPYC).", "starts for a second search with the learned potential PET-MAD and D3(BJ) (82 atoms): 209 s on 8 vCPUs (AMD EPYC).", "searches for saddles and their ends with a learned potential, and not DFT (82 atoms): 146 s on one shared H100.", "r²SCAN+rVV10 relaxation, with the learned potential PET-MAD choosing the steps, 7 runs (80 to 82 atoms): 54 to 139 s each on 16 vCPUs (AMD EPYC, AMD EPYC 9755, Intel Xeon).", "r²SCAN+rVV10 single point, with a search for lower electronic states, 10 runs (80 to 82 atoms): 109 to 179 s each on 16 vCPUs (AMD EPYC, AMD EPYC 9755, Intel Xeon, Intel Xeon 6975P-C).", "r²SCAN+rVV10 relaxation of a molecule in the DFT code, with the learned potential PET-MAD choosing the steps (2 atoms): 10 s on 8 vCPUs (AMD EPYC).", "r²SCAN+rVV10 single point of a molecule in the DFT code, with a search for lower electronic states (2 atoms): 13 s on 8 vCPUs (AMD EPYC).", "r²SCAN+rVV10 search for saddles and their ends in the DFT code, with the learned potential PET-MAD choosing the steps (82 atoms): 1,918 s on 16 vCPUs (AMD EPYC).", "search for the lowest product with the learned potential PET-MAD and D3(BJ) (82 atoms): 134 s on 16 vCPUs (AMD EPYC).", "first guesses at the step's saddles with the learned potential PET-MAD and D3(BJ) (82 atoms): 229 s on 16 vCPUs (AMD EPYC).", "relaxations with a learned potential, and not DFT (82 atoms): 54 s on one shared H100.", "checks of the proposed structures with the learned potential PET-MAD and D3(BJ) (82 atoms): 16 s on 8 vCPUs (AMD EPYC).", "rev-vdW-DF2 single point, with a search for lower electronic states, 2 runs (80 to 82 atoms): 89 to 165 s each on 16 vCPUs (AMD EPYC, AMD EPYC 9755).", "RPBE single point, with a search for lower electronic states, 2 runs (80 to 82 atoms): 61 to 108 s each on 16 vCPUs (AMD EPYC 9755, Intel Xeon).", "HSE06-D3(BJ) single point, with a search for lower electronic states, 2 runs (80 to 82 atoms): 18 to 20 s each on one H100.", "ωB97M-V single point, with a search for lower electronic states (82 atoms): 46 s on one H100.", "rev-vdW-DF2 single point of a molecule in the DFT code, with a search for lower electronic states (2 atoms): 9 s on 8 vCPUs (AMD EPYC).", "RPBE single point of a molecule in the DFT code, with a search for lower electronic states (2 atoms): 5 s on 8 vCPUs (AMD EPYC).", "HSE06-D3(BJ) single point of a molecule in the DFT code, with a search for lower electronic states (2 atoms): 9 s on 8 vCPUs (AMD EPYC).", "rev-vdW-DF2 single points on 3 structures in the DFT code, with a search for lower electronic states (82 atoms): 530 s on 16 vCPUs (AMD EPYC 9755).", "RPBE single points on 3 structures in the DFT code, with a search for lower electronic states (82 atoms): 363 s on 16 vCPUs (AMD EPYC 9755).", "HSE06-D3(BJ) single points on 3 structures in the DFT code, with a search for lower electronic states (82 atoms): 52 s on one H100.", "r²SCAN+rVV10 force constants by finite differences in the DFT code, 4 runs (80 to 82 atoms): 615 to 1,221 s each on 16 vCPUs (AMD EPYC, AMD EPYC 9755, Intel Xeon).", "r²SCAN+rVV10 force constants by finite differences in the DFT code (2 atoms): 23 s on 8 vCPUs (AMD EPYC).", "single points of a molecule or a capped cluster in HSE06-D3(BJ), ωB97M-V, r²SCAN+rVV10, in a triple-zeta basis, in the DFT code, 6 runs (2 to 25 atoms): 3 to 76 s each on 8 vCPUs (AMD EPYC, AMD EPYC 9755)."]}